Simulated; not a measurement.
{"material": "amorphous Ga₂O₃", "defect": "Li in place of Ga", "method": "These results are calculated by density functional theory, in the hybrid HSE06 unless a key names another functional. The film is modelled by 6 periodic cells, with no surface, which were chosen from 8 for a low energy and a wide gap. First the learned potential PET-MAD-S 1.6 quenched them from the melt at about 50 K/ps, with springs to keep hot anions from pairing. r²SCAN then aged each by keeping whichever of over 100 local disturbances lowered it, and r²SCAN+rVV10 relaxed it to zero stress. Plain r²SCAN then relaxed its atoms once more. Each site is a random Ga atom of a cell. The film only relaxes about the defect, and isn't melted or annealed with it, so an impurity that was there during growth may be bonded otherwise. Our plane-wave PAW DFT code relaxed each charge at fixed volume and spin, first in r²SCAN (500 eV) from distorted starts and from the neighbouring charges' structures, and then in HSE06 (450 eV) from the best of those, at the k-point (¼, ¼, ¼), with Γ too for the band edges. Spin–orbit coupling and zero-point motion are left out. Charged cells have Kumagai and Oba's correction, and vertical levels that of Gake et al., both in our own code, with the film's dielectric constants from perturbation theory in r²SCAN, at Γ in one to three of its cells.", "known_error": "In our tests, mostly on vacancies, H and main-group guests in oxides and nitrides, a site's thermodynamic level in HSE06 moved by 0.05 eV in VASP at the same structures (root mean square), by 0.2 in a cell four times as large, and by 0.2 with 60% more starts, which moved a mean of six sites by 0.1. Most hardly moved, and a few by 1 eV or more. Those starts moved HSE06's vertical levels by 0.4 eV, and formation energies in both HSE06 and r²SCAN by 0.2, apart from two sites in Si₃N₄. Where we compared them, HSE06's gaps of such cells lay from about 1.5 eV under measured ones (SiO₂ and AlN) to about 1 over (Nb₂O₅), so whether a level near an edge is in a real film's gap isn't settled.", "check_against_measurements": "In HSE06, eleven vertical levels in amorphous oxides were 0.9 eV from measured absorption, photoemission and detrapping energies (root mean square), which misses our bar of 0.6, though an absorption also has the attraction that these leave out. The error in a change was 1.2 eV, against 2.1 for predicting none. HSE06's thermodynamic levels in two silicate glasses failed against redox potentials in melts: under 80% of pairs were in order, and changes were worse than predicting none. A melt compensates each charge and these cells don't, and the errors follow the defect's charge, by about 1 eV for each unit.", "definitions": "A level is the Fermi level at which two relaxed charges are equal in energy, whatever barrier lies between them. A vertical level keeps the atoms of its first charge, and has no attraction between electron and hole. Each method's edges are its own highest filled and lowest empty levels of the same cell with nothing added. They can be tail states, and they and the film's own traps can lie on the miscoordinated atoms that a fast quench leaves. U is the level at which a charge gains an electron less that at which it loses one. It is given only at sites where every carrier is on or beside the defect, and the spin on the Li changes in both steps with no bond between anions made or broken, so its mean needn't be the difference of the mean levels. A carrier counts as spread if under about half of it lies in a sphere of 15 atoms' volume. So small a cell can't hold a shallow, hydrogen-like state. A state with no unpaired electron is spin-restricted. Each method has its own state of each charge, which is the lowest that it found, except that one with a spread carrier has to be 0.7 eV lower to count, and one with a carrier trapped elsewhere 0.5 eV. Charges that weren't tried can be lower, as the film itself can trap further carriers. A bond is any contact within 0.45 Å of the covalent radii's sum that no third atom bridges at over 80°. Formation energies have the Fermi level at the method's own valence edge, and exchange atoms with bcc Li and α-Ga. They leave out what the glass itself gained, where undoing the defect shows a gain. If the Li held all the change, its formal valence would be the charge plus 3. An atom's spin or share is that in its Voronoi cell.", "charges_tried": ["0", "−1", "−2"], "site": "4 of 6", "place_angstrom": [10.01, 6.97, 4.43], "bonds_of_the_Ga_that_was_there_in_r2scan": "O at 1.87, O at 1.91, O at 1.93, O at 2.01, O at 2.08 Å", "the_host_cells_atoms_by_number_of_bonds_in_r2scan": {"Ga": {"4": 15, "5": 23, "6": 4}, "O": {"3": 53, "4": 10}}, "structure_before_relaxing_made_from_the_r2scan_host": {"lattice_angstrom": [[10.569, -0.073, -0.268], [-0.071, 10.594, 0.08], [-0.266, 0.076, 10.57]], "positions_angstrom": {"Ga1": [5.75, 8.42, 4.75], "Ga2": [0.6, 3.63, 4.98], "Ga3": [1.84, 9.27, 3.07], "Ga4": [3.6, 7.51, 6.93], "Ga5": [6.19, 9.57, 7.2], "Ga6": [1.08, 9.78, 0.24], "Ga7": [9.38, 9.26, 2.07], "Ga8": [5.06, 2.81, 3.34], "Ga9": [3.12, 1.49, 0.92], "Ga10": [7.86, 6.61, 6.37], "Ga11": [5.91, 2.19, 6.37], "Ga12": [7.28, 0.48, 4.23], "Ga13": [1.47, 3.83, 9.96], "Ga14": [7.93, 7.07, 0.19], "Ga15": [7.8, 3.69, 4.24], "Ga16": [5.35, 0.47, 9.79], "Ga17": [3.54, 5.74, 9.87], "Ga18": [9.54, 4.31, 1.7], "Ga19": [6.12, 4.52, 1.06], "Ga20": [9.98, 2.07, 9.99], "Ga21": [9.15, 9.82, 6.56], "Ga22": [0.94, 1.61, 7.55], "Ga23": [0.95, 8.21, 8.66], "Ga24": [3.84, 2.69, 8.31], "Ga25": [8.58, 10.05, 9.67], "Ga26": [7.16, 2.46, 9.34], "Ga27": [0.76, 6.53, 0.89], "Ga28": [4.34, 7.13, 2.34], "Ga29": [9.33, 5.62, 9.03], "Ga30": [4.71, 10.16, 2.38], "Ga31": [2.49, 4.43, 2.23], "Ga32": [7.83, 1.65, 1.48], "Ga33": [2.11, 6.01, 4.49], "Ga34": [7.45, 6.41, 3.06], "Ga35": [10.12, 1.03, 3.78], "Ga36": [4.97, 4.96, 5.73], "Ga37": [6.31, 5.44, 8.51], "Ga38": [8.95, 3.47, 7.28], "Ga39": [2.84, 1.27, 5.24], "Ga40": [1.12, 9.18, 5.79], "Ga41": [4.0, 8.6, 9.93], "O42": [0.43, -0.04, 6.88], "O43": [8.92, 7.64, 2.99], "O44": [-0.41, 0.32, 0.46], "O45": [7.54, 6.81, 8.97], "O46": [5.89, 4.25, 4.35], "O47": [6.12, 6.02, 6.78], "O48": [4.56, 4.07, 2.01], "O49": [2.29, 5.37, 0.38], "O50": [9.59, 3.0, 3.75], "O51": [5.73, 6.98, 3.63], "O52": [3.86, 1.63, 9.93], "O53": [7.19, 0.71, 10.33], "O54": [4.38, 1.34, 2.3], "O55": [2.17, 10.56, 1.52], "O56": [2.04, 2.95, 1.13], "O57": [0.43, 5.53, 5.16], "O58": [4.7, 8.76, 6.19], "O59": [2.31, 4.08, 4.12], "O60": [7.86, 4.58, 2.51], "O61": [4.3, 7.1, 0.54], "O62": [6.68, 6.37, 1.3], "O63": [6.91, 2.1, 3.29], "O64": [10.26, 9.3, 9.02], "O65": [3.53, 6.12, 5.72], "O66": [3.68, 8.76, 2.95], "O67": [2.22, 9.07, 9.74], "O68": [0.75, 8.31, 1.51], "O69": [6.37, 0.44, 5.93], "O70": [5.17, 9.58, 8.74], "O71": [8.52, 0.3, 2.54], "O72": [7.92, 9.82, 7.95], "O73": [8.43, 8.77, 0.51], "O74": [5.74, 1.76, 8.3], "O75": [0.14, 10.06, 3.44], "O76": [9.33, 5.82, 0.39], "O77": [2.75, 1.69, 7.1], "O78": [1.07, 1.89, 9.39], "O79": [8.8, 1.91, 8.52], "O80": [5.22, 4.94, 9.88], "O81": [4.89, 3.67, 7.04], "O82": [0.3, 6.75, 9.53], "O83": [6.77, 2.88, 0.52], "O84": [4.49, 2.01, 4.93], "O85": [3.97, 7.07, 8.64], "O86": [7.25, 8.35, 5.93], "O87": [0.05, 3.09, 6.8], "O88": [1.87, 8.08, 7.09], "O89": [2.86, 4.19, 8.85], "O90": [5.04, 9.78, 0.63], "O91": [2.44, 10.11, 4.85], "O92": [8.91, 0.4, 5.08], "O93": [0.57, 5.19, 2.26], "O94": [6.11, 9.78, 3.55], "O95": [9.38, 2.64, 0.97], "O96": [9.92, 8.24, 5.85], "O97": [7.6, 4.12, 8.68], "O98": [9.11, 5.48, 7.18], "O99": [8.26, 5.86, 4.7], "O100": [1.15, 1.82, 4.69], "O101": [10.25, 3.99, 9.39], "O102": [7.62, 3.04, 6.01], "O103": [1.25, 7.81, 4.33], "O104": [2.91, 6.18, 2.83], "Li105": [10.01, 6.97, 4.43]}}, "gap_in_hse06_ev": 3.67, "gap_in_r2scan_ev": 2.52, "levels": [{"charges": "0/−1", "above_valence_edge_in_hse06_ev": 1.53, "below_conduction_edge_in_hse06_ev": 2.15, "above_valence_edge_in_r2scan_ev": 0.43, "notes_on_hse06": ["Here the spin changes on the atoms beside the Li, and hardly on the Li itself."]}, {"charges": "−1/−2", "above_valence_edge_in_hse06_ev": 0.92, "below_conduction_edge_in_hse06_ev": 2.75, "above_valence_edge_in_r2scan_ev": 0.22, "notes_on_hse06": ["Here the spin changes on the atoms beside the Li, and hardly on the Li itself."]}, {"charges": "0/−2", "above_valence_edge_in_hse06_ev": 1.22, "below_conduction_edge_in_hse06_ev": 2.45, "above_valence_edge_in_r2scan_ev": 0.33}], "vertical_levels": [{"from_charge": "−1", "to_charge": "−2", "above_valence_edge_in_hse06_ev": 3.29, "below_conduction_edge_in_hse06_ev": 0.38}], "states_in_hse06": [{"charge": "0", "unpaired_electrons": 0, "carriers": "on or beside the defect", "lowest_of_the_charges_tried_at_fermi_levels": "below 1.22 eV", "formation_energy_in_r2scan_ev": 3.02, "bonds_of_the_added_Li": "O at 1.83, O at 1.86, O at 1.87 Å", "new_bonds_between_anions": ["O57–O99 at 1.46 Å"], "other_minima": [{"uncorrected_energy_over_this_in_hse06_ev": -0.11, "unpaired_electrons": 0, "carriers": "some trapped elsewhere in the film"}, {"uncorrected_energy_over_this_in_hse06_ev": 0.51, "unpaired_electrons": 2, "carriers": "some trapped elsewhere in the film"}], "unpaired_electrons_tried_in_either_method": [0, 2], "starts": {"HSE06": 3, "r²SCAN": 18}, "largest_force_ev_per_angstrom": 0.035, "relaxed_positions_of_atoms_that_moved_over_0.15_angstrom": {"Ga1": [6.07, 8.37, 4.81], "Ga2": [0.31, 3.62, 5.16], "Ga4": [3.77, 7.65, 6.99], "Ga5": [6.02, 9.94, 7.32], "Ga7": [9.24, 9.33, 2.03], "Ga10": [8.41, 6.68, 6.37], "Ga11": [5.86, 2.33, 6.31], "Ga16": [5.25, 0.49, 9.91], "Ga21": [9.02, 9.57, 6.5], "Ga22": [0.93, 1.45, 7.57], "Ga23": [0.67, 8.22, 8.43], "Ga31": [2.59, 4.56, 1.96], "Ga33": [2.26, 6.22, 4.64], "Ga36": [5.19, 5.13, 5.72], "Ga37": [6.43, 5.44, 8.41], "Ga40": [1.38, 9.24, 5.75], "Ga41": [3.85, 8.62, 10.0], "O42": [0.44, -0.14, 6.71], "O43": [8.78, 7.68, 2.79], "O45": [7.72, 6.68, 9.02], "O47": [6.48, 6.08, 6.7], "O50": [9.49, 2.83, 3.83], "O57": [-0.72, 5.5, 4.71], "O58": [5.03, 8.75, 6.27], "O59": [1.8, 4.58, 5.06], "O64": [10.22, 9.47, 8.98], "O65": [3.81, 6.35, 5.7], "O67": [2.08, 8.98, 9.69], "O69": [6.27, 0.58, 5.87], "O70": [4.92, 9.73, 8.77], "O72": [7.77, 9.82, 7.91], "O79": [8.76, 1.8, 8.64], "O81": [4.95, 3.83, 7.04], "O84": [4.39, 2.25, 4.91], "O86": [7.7, 8.3, 5.61], "O87": [-0.07, 2.87, 6.87], "O88": [2.03, 8.18, 7.08], "O91": [2.55, 10.24, 4.75], "O93": [0.75, 5.17, 2.26], "O96": [9.9, 7.92, 6.7], "O98": [9.27, 5.25, 7.21], "O99": [8.42, 5.61, 4.73], "O100": [1.16, 1.95, 4.57], "O104": [3.16, 5.94, 3.04], "Li105": [10.23, 7.12, 3.75]}}, {"charge": "−1", "unpaired_electrons": 1, "carriers": "on or beside the defect", "formation_energy_in_r2scan_ev": 3.46, "correction_included_in_hse06_ev": 0.28, "bonds_of_the_added_Li": "O at 1.93, O at 2.03, O at 2.07, O at 2.20 Å", "atoms_with_most_spin": [{"atom": "O57", "spin": 0.51, "from_the_added_atom_angstrom": 2.1, "bonds": "Ga at 1.86, Ga at 1.86, Li at 2.07 Å"}, {"atom": "O59", "spin": 0.49, "from_the_added_atom_angstrom": 3.9, "bonds": "Ga at 2.01, Ga at 2.01, Ga at 2.09 Å"}], "other_minima": [{"uncorrected_energy_over_this_in_hse06_ev": 0.26, "unpaired_electrons": 1, "carriers": "some trapped elsewhere in the film"}], "unpaired_electrons_tried_in_either_method": [1], "starts": {"HSE06": 4, "r²SCAN": 14}, "largest_force_ev_per_angstrom": 0.029, "relaxed_positions_of_atoms_that_moved_over_0.15_angstrom": {"Ga2": [0.56, 3.49, 5.1], "Ga10": [8.25, 6.67, 6.32], "Ga21": [9.05, 9.63, 6.58], "Ga22": [0.97, 1.44, 7.57], "Ga23": [0.62, 8.16, 8.4], "Ga36": [5.14, 5.05, 5.75], "Ga40": [1.32, 9.19, 5.72], "O42": [0.44, -0.2, 6.79], "O47": [6.34, 6.07, 6.75], "O50": [9.57, 2.9, 3.87], "O57": [0.62, 5.34, 5.2], "O67": [2.09, 9.0, 9.6], "O87": [0.04, 2.9, 6.86], "O91": [2.57, 10.14, 4.8], "O92": [8.9, 0.25, 5.1], "O96": [9.77, 7.91, 6.61], "O98": [9.21, 5.27, 7.2], "Li105": [10.1, 6.81, 4.09]}}, {"charge": "−2", "unpaired_electrons": 0, "lowest_of_the_charges_tried_at_fermi_levels": "above 1.22 eV", "formation_energy_in_r2scan_ev": 3.68, "correction_included_in_hse06_ev": 0.67, "bonds_of_the_added_Li": "O at 2.00, O at 2.09, O at 2.12, O at 2.26 Å", "other_minima": [{"uncorrected_energy_over_this_in_hse06_ev": 0.52, "unpaired_electrons": 0}], "unpaired_electrons_tried_in_either_method": [0], "starts": {"HSE06": 2, "r²SCAN": 9}, "largest_force_ev_per_angstrom": 0.018, "relaxed_positions_of_atoms_that_moved_over_0.15_angstrom": {"Ga2": [0.27, 3.64, 5.18], "Ga7": [9.23, 9.3, 2.16], "Ga8": [4.87, 2.93, 3.35], "Ga10": [8.21, 6.69, 6.32], "Ga14": [8.1, 7.08, 0.26], "Ga15": [7.67, 3.84, 4.26], "Ga18": [9.59, 4.24, 1.88], "Ga21": [9.07, 9.64, 6.55], "Ga23": [0.66, 8.18, 8.39], "Ga33": [2.12, 6.31, 4.62], "Ga36": [5.09, 5.06, 5.8], "Ga38": [8.8, 3.4, 7.33], "Ga39": [2.83, 1.71, 4.93], "Ga40": [1.49, 9.42, 5.73], "O43": [8.82, 7.76, 3.04], "O45": [7.74, 6.75, 9.04], "O47": [6.29, 6.09, 6.8], "O48": [4.64, 4.18, 1.88], "O50": [9.43, 3.17, 3.74], "O57": [0.72, 5.37, 5.18], "O59": [2.99, 3.29, 3.75], "O67": [2.12, 9.03, 9.6], "O68": [0.89, 8.22, 1.49], "O76": [9.47, 5.83, 0.49], "O77": [2.68, 1.87, 6.92], "O84": [4.69, 1.87, 4.94], "O87": [-0.12, 2.96, 6.88], "O88": [1.96, 8.2, 7.03], "O91": [2.49, 10.46, 4.63], "O93": [0.68, 5.05, 2.32], "O96": [9.76, 7.91, 6.57], "O98": [9.15, 5.3, 7.2], "O100": [0.95, 1.98, 4.68], "O103": [1.36, 8.02, 4.43], "O104": [2.98, 6.01, 3.04]}}]}